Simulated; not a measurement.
{"formula": "BaBe(PO4)F", "space_group": "Cc", "property": "phonon spectrum", "method": {"name": "harmonic phonons by finite displacements in r²SCAN", "program": "The DFT code for the forces and phonopy 4.13 for the dynamical matrices, with our own scripts for the force constants, their interpolation and the sums", "known_error": "In our tests of r²SCAN on insulators without moments, the highest optical frequency at Γ, without any longitudinal shift, was typically 1.3% from the measured one (91 crystals) and the entropy at 298 K 1.2% (62), with nine in ten within about 6 and 4%, but one soft polar mode was 30% too low. Those tests had phonopy's usual interpolation, and not this one, which hasn't been tested against measurement. It's least sure for the softest sound waves, which it can make too stiff or too soft, and so for the displacements, above all in layers, chains or molecules."}, "notes": ["The force constants are from frozen waves at 6 distinct wavevectors, on a superlattice that is at least 9 Å across.", "The LO–TO splitting is from Born charges and ε∞ found by perturbation theory with r²SCAN.", "The optical frequencies at Γ are without the shift of the longitudinal modes.", "On a superlattice under 10 Å across the displacements may be off by 5% or more, since it has few of the long waves on which they rest.", "The sums over the modes are given whether or not the crystal survives to each temperature, and leave out anharmonicity and thermal expansion.", "An instability between the calculated wavevectors could be missed, as could a weak one to a uniform strain.", "The Debye temperature is that of a Debye spectrum with the same mean frequency, and can lie far from the usual one, which rests on the sound waves.", "Wavevectors q are in the reciprocal axes of the conventional cell.", "The remaining notes are on the crystal's structure and ground state.", "The gap in r²SCAN is typically 20 to 30% too narrow, by our tests."], "values": {"has_imaginary_modes": false, "highest_frequency_cm-1": 1155, "optical_frequencies_at_gamma_cm-1": [70, 72, 85, 96, 100, 116, 122, 134, 175, 187, 188, 201, 226, 226, 246, 262, 290, 299, 328, 359, 400, 436, 455, 464, 490, 534, 563, 581, 583, 608, 613, 757, 763, 773, 784, 797, 799, 986, 1001, 1005, 1015, 1029, 1085, 1102, 1116], "highest_longitudinal_frequency_at_gamma_cm-1": 1155, "frequencies_at_zone_boundary_cm-1": {"q = (0, 0, 1/2)": [49, 49, 58, 58, 87, 87, 107, 107, 120, 120, 168, 168, 196, 196, 213, 213, 229, 229, 270, 270, 303, 303, 390, 390, 445, 445, 474, 474, 568, 568, 586, 586, 612, 612, 757, 757, 788, 788, 814, 814, 996, 996, 1018, 1018, 1091, 1091, 1111, 1111], "q = (1/2, 1/2, 1/2)": [60, 68, 77, 82, 86, 97, 104, 120, 128, 138, 146, 158, 184, 190, 204, 221, 236, 250, 262, 289, 304, 328, 366, 372, 437, 459, 474, 502, 529, 546, 573, 582, 609, 621, 758, 773, 782, 792, 799, 817, 990, 1007, 1013, 1023, 1058, 1093, 1101, 1153], "q = (1, 0, 1/2)": [64, 64, 84, 84, 89, 89, 96, 96, 146, 146, 165, 165, 187, 187, 215, 215, 256, 256, 277, 277, 316, 316, 359, 359, 454, 454, 485, 485, 545, 545, 565, 565, 614, 614, 766, 766, 791, 791, 805, 805, 1004, 1004, 1021, 1021, 1086, 1086, 1120, 1120], "q = (1/2, 1/2, 0)": [64, 67, 81, 83, 84, 98, 107, 113, 124, 141, 150, 167, 182, 188, 200, 216, 236, 249, 268, 288, 318, 323, 340, 396, 441, 455, 461, 497, 541, 552, 577, 581, 610, 613, 756, 767, 786, 793, 802, 817, 989, 1007, 1016, 1021, 1058, 1092, 1107, 1150], "q = (1, 0, 0)": [65, 66, 81, 84, 88, 89, 108, 112, 135, 144, 161, 170, 193, 194, 196, 209, 244, 266, 275, 281, 318, 322, 340, 377, 439, 455, 499, 501, 529, 554, 561, 563, 608, 617, 760, 776, 785, 790, 807, 808, 1000, 1003, 1020, 1025, 1087, 1088, 1114, 1123]}, "dispersion_cm-1": {"(ζ, 0, 0)": {"ζ = 0": [0, 0, 0, 70, 73, 85, 99, 100, 122, 135, 165, 175, 188, 189, 201, 226, 226, 246, 268, 292, 299, 328, 359, 400, 438, 459, 464, 490, 534, 563, 581, 592, 608, 619, 757, 766, 783, 797, 799, 819, 987, 1001, 1007, 1029, 1047, 1085, 1116, 1152], "ζ = 1/2*": [55, 60, 78, 81, 94, 105, 106, 109, 139, 139, 149, 169, 177, 188, 207, 215, 225, 258, 280, 282, 291, 320, 343, 393, 448, 449, 469, 497, 551, 562, 574, 584, 607, 609, 755, 774, 777, 788, 807, 819, 993, 1003, 1015, 1030, 1066, 1086, 1112, 1135], "ζ = 1": [65, 66, 81, 84, 88, 89, 108, 112, 135, 144, 161, 170, 193, 194, 196, 209, 244, 266, 275, 281, 318, 322, 340, 377, 439, 455, 499, 501, 529, 554, 561, 563, 608, 617, 760, 776, 785, 790, 807, 808, 1000, 1003, 1020, 1025, 1087, 1088, 1114, 1123]}, "(0, ζ, 0)": {"ζ = 0": [0, 0, 0, 70, 72, 85, 96, 113, 116, 135, 153, 180, 187, 198, 201, 226, 226, 250, 262, 290, 299, 328, 359, 399, 436, 455, 470, 493, 536, 565, 581, 583, 613, 616, 763, 773, 784, 787, 798, 818, 986, 1005, 1007, 1015, 1051, 1100, 1102, 1155], "ζ = 1/2*": [59, 63, 73, 83, 89, 95, 100, 117, 137, 148, 160, 165, 182, 186, 201, 210, 224, 259, 272, 282, 315, 322, 341, 388, 437, 459, 486, 498, 538, 543, 569, 590, 605, 614, 754, 773, 781, 799, 802, 813, 992, 1002, 1015, 1026, 1064, 1089, 1113, 1139], "ζ = 1": [65, 66, 81, 84, 88, 89, 108, 112, 135, 144, 161, 170, 193, 194, 196, 209, 244, 266, 275, 281, 318, 322, 340, 377, 439, 455, 499, 501, 529, 554, 561, 563, 608, 617, 760, 776, 785, 790, 807, 808, 1000, 1003, 1020, 1025, 1087, 1088, 1114, 1123]}, "(0, 0, ζ)": {"ζ = 0": [0, 0, 0, 70, 77, 85, 100, 116, 122, 134, 144, 175, 188, 191, 207, 226, 226, 246, 262, 295, 299, 328, 359, 401, 436, 463, 464, 490, 534, 563, 583, 607, 608, 617, 757, 764, 773, 797, 799, 829, 986, 1001, 1009, 1029, 1085, 1099, 1104, 1116], "ζ = 1/4*": [28, 32, 57, 64, 74, 88, 103, 110, 120, 128, 155, 173, 191, 194, 205, 223, 226, 241, 263, 287, 297, 317, 371, 400, 437, 457, 466, 485, 546, 571, 580, 600, 609, 616, 757, 760, 779, 794, 804, 824, 990, 1000, 1012, 1026, 1087, 1096, 1107, 1115], "ζ = 1/2": [49, 49, 58, 58, 87, 87, 107, 107, 120, 120, 168, 168, 196, 196, 213, 213, 229, 229, 270, 270, 303, 303, 390, 390, 445, 445, 474, 474, 568, 568, 586, 586, 612, 612, 757, 757, 788, 788, 814, 814, 996, 996, 1018, 1018, 1091, 1091, 1111, 1111]}}, "density_of_states": {"bin_width_cm-1": 100, "percent_of_modes": [13, 17, 13, 8, 8, 9, 4, 9, 4, 2, 10, 4]}, "mean_frequency_cm-1": 478, "mean_frequency_by_element_cm-1": {"Ba": 89, "Be": 697, "P": 653, "O": 526, "F": 285}, "debye_temperature_of_the_mean_frequency_K": 918, "widest_gap_cm-1": 157, "branch_groups": [{"branches": 22, "range_cm-1": [0, 329], "kinetic_energy_percent": {"O": 41, "Ba": 27, "F": 20}}, {"branches": 2, "range_cm-1": [336, 403], "kinetic_energy_percent": {"O": 53, "F": 32}}, {"branches": 4, "range_cm-1": [435, 509], "kinetic_energy_percent": {"O": 78}}, {"branches": 6, "range_cm-1": [529, 621], "kinetic_energy_percent": {"O": 68, "P": 15}}, {"branches": 6, "range_cm-1": [753, 829], "kinetic_energy_percent": {"Be": 69, "O": 24}}, {"branches": 4, "range_cm-1": [986, 1030], "kinetic_energy_percent": {"O": 72, "P": 22}}, {"branches": 4, "range_cm-1": [1041, 1155], "kinetic_energy_percent": {"O": 58, "P": 40}}], "zero_point_energy_meV_per_atom": 89.0, "vibrational_free_energy_meV_per_atom": {"50 K": 89, "100 K": 87, "200 K": 77, "298 K": 62, "600 K": -18, "1000 K": -174}, "vibrational_entropy_J_per_K_mol_atoms": {"50 K": 1.8, "100 K": 5.5, "200 K": 12.4, "298 K": 18.2, "600 K": 31.6, "1000 K": 43.2}, "isochoric_heat_capacity_J_per_K_mol_atoms": {"50 K": 3.5, "100 K": 7.5, "200 K": 12.8, "298 K": 16.3, "600 K": 21.6, "1000 K": 23.6}, "isochoric_specific_heat_at_298_K_J_per_g_K": 0.501, "mean_on_site_force_constant_N_per_m": {"Ba": 79, "Be": 280, "P": 1053, "O": 363, "F": 120}, "rms_displacement_along_one_axis_at_298_K_Å": {"Ba": 0.096, "Be": 0.085, "P": 0.074, "O": 0.097, "F": 0.108}, "rms_displacement_along_one_axis_at_0_K_Å": {"Ba": 0.039, "Be": 0.059, "P": 0.041, "O": 0.058, "F": 0.064}, "rms_displacement_by_axis_at_298_K_Å": {"Ba": {"a": 0.089, "b": 0.094, "c": 0.102}, "Be": {"a": 0.087, "b": 0.088, "c": 0.081}, "P": {"a": 0.076, "b": 0.076, "c": 0.071}, "O": {"a": 0.099, "b": 0.1, "c": 0.095}, "F": {"a": 0.1, "b": 0.1, "c": 0.117}}}, "structure": {"cell": {"a": 6.888, "b": 6.891, "c": 9.053, "beta": 111.98}, "sites": [["Ba", "4a", 0, 0.1255, 0], ["Be", "4a", 0.0933, 0.3831, 0.6643], ["P", "4a", 0.4303, 0.1362, 0.8349], ["O", "4a", 0.0075, 0.4354, 0.8029], ["O", "4a", 0.0871, 0.2067, 0.3406], ["O", "4a", 0.2148, 0.1767, 0.7023], ["O", "4a", 0.3985, 0.1256, 0.9951], ["F", "4a", 0.2468, 0.4558, 0.153]], "relaxed_in": "r²SCAN", "starting_structure": "a measured one from the Crystallography Open Database"}, "ground_state": {"method": "r²SCAN", "program": "dft", "energy_above_hull_meV_per_atom": 0, "magnetic_order": "none"}, "notes_on_the_results": {"notes": ["For the interpolation, each force constant, apart from the dipoles' part, which is summed by Ewald's method, is shared among its pair's periodic images, with weights that fall as the seventh power of their distance, and the shares are then adjusted to meet Born and Huang's conditions of rotational invariance and zero stress. That leaves the modes at the superlattice's own wavevectors as they were calculated.", "The zone's boundary is listed only where a wave doubles the cell. The softest mode there has 50% of its kinetic energy on Ba, 28% on O and 11% on P, and moves the atoms mostly along a. O moves furthest.", "The dispersion's lines are in the reciprocal axes of the conventional cell, and run from Γ up to the wave that doubles the primitive cell. A point with * is interpolated, which is least sure for the lowest branches, and can make a real mode imaginary, or an imaginary one real. At ζ = 0 the longitudinal modes have their shift for that direction. On a superlattice under 10 Å across, a low mode with * can be off by half or more, as one was in our test of HfVGe.", "The remaining notes are on the crystal's structure and ground state.", "The crystal's relaxation began in space group P1 with 16 atoms in the primitive cell, and ended within 0.03 Å of the higher symmetry of space group Cc."]}, "run_times": {"this_property": ["r²SCAN single point, 49 runs (16 atoms, 64 k-points): 13 to 18 s each on 4 vCPUs (AMD EPYC), summing to 12 min.", "r²SCAN single point, 168 runs (32 atoms, 32 k-points): 7 to 16 s each on 16 vCPUs (AMD EPYC), summing to 32 min.", "r²SCAN DFPT permittivity and Born charges with their ground state (16 atoms, 48 k-points, further k-points of its own for the field's response): 16 s on 16 vCPUs (AMD EPYC).", "phonopy, phonon spectrum and thermal properties from given force constants (16 atoms): 13 s on 4 vCPUs (Intel Xeon).", "phonopy, phonon spectrum and thermal properties from given force constants (16 atoms): 37 s on 1 vCPU (Intel Xeon).", "phonopy, phonon density of states from given force constants (16 atoms): 14 s on 1 vCPU (Intel Xeon).", "phonopy, phonon dispersion from given force constants (16 atoms): 1 s on 1 vCPU (Intel Xeon).", "Together these used 9.5 vCPU-hours."]}}